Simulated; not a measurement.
{"formula": "BaSn(SO4)2", "space_group": "P-3", "property": "lattice thermal conductivity", "of": {"temperature_K": 300}, "method": {"name": "harmonic phonons by finite displacements in r²SCAN", "program": "Our DFT code for the forces and phonopy 4.13 for the interpolation, with our own scripts for the force constants and sums", "known_error": "In our tests of r²SCAN, 11 of 136 crystals with a measured structure had an imaginary mode, and in 7 crystals whose lowest mode was at 20i to 73i cm⁻¹, VASP's lay within 9 cm⁻¹ of it."}, "notes": ["The values leave out spin–orbit coupling.", "The remaining notes are on the crystal's structure and ground state.", "The gap in r²SCAN is typically 20 to 30% too narrow, by our tests."], "values": {"conductivity_W_per_m_K": null}, "structure": {"cell": {"a": 5.154, "c": 8.264}, "sites": [["Ba", "1a", 0, 0, 0], ["Sn", "1b", 0, 0, 0.5], ["S", "2d", "1/3", "2/3", 0.2274], ["O", "2d", "1/3", "2/3", 0.0482], ["O", "6g", 0.0926, 0.3704, 0.2849]], "relaxed_in": "r²SCAN", "starting_structure": "a calculated one from the Alexandria database"}, "ground_state": {"method": "r²SCAN", "program": "our DFT code", "energy_above_hull_meV_per_atom": 91, "magnetic_order": "none"}, "notes_on_the_results": {"notes": ["No conductivity was calculated, since the Boltzmann equation needs every phonon to be real.", "There are imaginary modes at 3 of the 4 wavevectors that were calculated. The lowest calculated mode is 58i cm⁻¹ at M. It has 40% of its kinetic energy on O, 31% on Sn, 17% on S and 12% on Ba, and moves the atoms mostly along c. O moves furthest. So the crystal would distort at 0 K, unless zero-point motion prevents it. Heat can make such a structure stable, which harmonic phonons can't show."]}, "run_times": {"this_property": ["Our DFT code, r²SCAN single point, 15 runs (12 atoms, 72 k-points): 9 to 20 s each on 4 vCPUs (AMD EPYC), summing to 4.3 min.", "Our DFT code, r²SCAN single point, 45 runs (24 atoms, 36 k-points): 7 to 13 s each on 16 vCPUs (AMD EPYC), summing to 7.8 min.", "Our DFT code, r²SCAN DFPT permittivity and Born charges with their ground state (12 atoms, 48 k-points, further k-points of its own for the field's response): 12 s on 16 vCPUs (AMD EPYC).", "phonopy, phonon spectrum and thermal properties from given force constants (12 atoms): 6 s on 4 vCPUs (AMD EPYC).", "phonopy, phonon density of states from given force constants (12 atoms): 3 s on 4 vCPUs (AMD EPYC).", "Together these used 2.4 vCPU-hours."]}}